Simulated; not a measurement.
{"formula": "Cs2KCoF6", "space_group": "Immm", "property": "refractive index and optical absorption", "method": {"name": "r²SCAN+U by independent particles, moved to HSE06's gap, without excitons, local fields, phonons or spin–orbit coupling", "program": "dft", "known_error": "We have no test on magnets, and in our tests on 54 other crystals with direct gaps over 1.2 eV, it missed the refractive index measured below the gap by 3% on average."}, "notes": ["In a magnet one shift for all transitions is crude, and those within an ion's own shell, which colour many such crystals, are missing.", "The onsets share the error of HSE06's gap. In our tests on 44 magnetic insulators of 3d metals, HSE06 missed the measured gap, mostly an edge of absorption, by 0.7 eV on average, and was usually too wide.", "The remaining notes are on the crystal's structure and ground state.", "In our tests on five chlorides and bromides, the gap in r²SCAN with a U was up to 1.5 eV too narrow. We have tested no fluoride, whose gap may be several eV too narrow.", "r²SCAN+U can choose the wrong magnetic order, or give one to a crystal that really has none.", "With a U, an order of the d orbitals can distort a crystal far more than it really does."], "caution": "Some of these results are doubtful; see the notes after them.", "values": {"refractive_index_at_long_wavelengths": 1.53, "electronic_permittivity": 2.35, "refractive_index_at_589_nm": 1.55, "refractive_index_at_589_nm_by_polarisation": {"along a": 1.55, "along b": 1.55, "along c": 1.54}, "abbe_number": 49, "onset_of_direct_absorption_at_1_per_μm_eV": 5.08, "onset_above_band_gap_eV": 0.96, "onset_of_direct_absorption_at_10_per_μm_eV": 5.26, "direct_absorption_at_589_nm_per_μm": 0, "efficiency_of_an_ideal_solar_cell_0.5_μm_thick_by_direct_absorption_percent": 0.0}, "structure": {"cell": {"a": 6.325, "b": 6.371, "c": 9.047}, "sites": [["Cs", "4i", 0, 0, 0.2508], ["K", "2b", 0, 0.5, 0.5], ["Co", "2d", 0.5, 0, 0.5], ["F", "4j", 0.5, 0, 0.2841], ["F", "8n", 0.211, 0.2843, 0]], "relaxed_in": "r²SCAN+U (U = 2.3 eV on Co)", "starting_structure": "a calculated one from the Materials Project"}, "ground_state": {"method": "r²SCAN+U", "program": "dft", "energy_above_hull_meV_per_atom": 0, "magnetic_order": "antiferromagnetic", "kind_of_order_is_decided_in_this_method": false}, "notes_on_the_results": {"notes": ["Every transition is moved up by 1.59 eV, which makes the least direct gap 4.16 eV, as in HSE06. The band gap in HSE06 is 4.13 eV, and without phonons nothing is absorbed between the two.", "The transition across r²SCAN+U's least direct gap is forbidden or nearly so: its Kane energy 2|p|²/m is under 0.01 eV. No transition at that point up to 3.0 eV higher has a mean Kane energy of 1 eV.", "Direct absorption that is under 1 per μm, but can still matter in a thick piece, begins at the least direct gap of 4.16 eV.", "Some polarisation reaches 1 per μm at 4.26 eV, but from 4.33 to 4.99 eV none does, and only at 5.17 eV do they all. By axis, it is first reached at 5.07 eV along a, 5.14 eV along b and 4.26 eV along c. In between, the strongest absorption falls back to 0.00 per μm, at 4.79 eV.", "Up to 11 eV, the mean ε₂, smoothed, has peaks of 1.6 at 5.5 eV, 0.74 at 6.6 eV, 2.3 at 7.9 eV and 0.98 at 8.9 eV.", "The order of its spins splits polarisations that the given structure makes alike, so the spread of the onsets is unsure, and the birefringence may owe something to that order.", "A weaker band lies below the main absorption, and the onset at 1 per μm may be either's.", "The remaining notes are on the crystal's structure and ground state.", "The crystal's structure is within 0.1 Å of space group Fm-3m.", "The crystal's relaxation began in space group Fm-3m with 10 atoms in the primitive cell, and didn't keep that symmetry.", "The magnetic order is undecided, since the lowest states are too close to rank with confidence."]}, "run_times": {"this_property": ["HSE06 single point with band energies (20 atoms, 24 k-points, bands at 3 k-points, spin-polarised): 79 s on 16 vCPUs (AMD EPYC).", "r²SCAN+U single point with independent-particle optics, 2 runs (20 atoms, 108 k-points, spin-polarised): 42 s (1 k-point for the optics, 45 empty bands) and 13 min (82 empty bands) on 16 vCPUs (AMD EPYC).", "Together these used 3.9 vCPU-hours."]}}